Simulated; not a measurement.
{"formula": "SrCaAg2F6", "space_group": "P2_1/c", "property": "band gap", "method": {"name": "HSE06, without phonons or spin–orbit coupling, but for the values that name the coupling", "program": "dft"}, "notes": ["Coordinates of k are in the reciprocal axes of the conventional cell."], "structure": {"cell": {"a": 5.97, "b": 6.201, "c": 10.456, "beta": 124.26}, "sites": [["Ag", "4e", 0.2695, 0.0609, 0.7504], ["Sr", "2a", 0, 0, 0], ["Ca", "2d", 0.5, 0, 0.5], ["F", "4e", 0.1291, 0.0834, 0.2608], ["F", "4e", 0.262, 0.6778, 0.0709], ["F", "4e", 0.4051, 0.1957, 0.0765]], "relaxed_in": "r²SCAN", "starting_structure": "a calculated one from the Alexandria database"}, "values": {"band_gap_eV": 4.16, "gap_type": "indirect", "valence_top_at": "zone-boundary point k = (0.5, 0, 0)", "conduction_bottom_at": "Γ", "least_direct_gap_eV": 4.25, "least_direct_gap_at": "Γ", "band_gap_with_spin_orbit_eV": 4.09}, "ground_state": {"method": "r²SCAN", "program": "dft", "energy_above_hull_meV_per_atom": 94, "band_gap_eV": 2.68, "magnetic_order": "none"}, "notes_on_the_results": {"notes": ["The gap with spin–orbit coupling is HSE06's, less the 0.07 eV that the coupling takes from the gap in r²SCAN on this structure."], "on_the_method": {"known_error": "In our tests on ten ionic halides to which it gave 4 to 6 eV, HSE06 was 1.1 to 2.6 eV narrower than the measured band gap."}}, "run_times": {"this_property": ["HSE06 single point with band energies (20 atoms, 36 k-points, bands at 6 k-points): 27 s on 16 vCPUs (AMD EPYC).", "r²SCAN+SOC single point with band energies (20 atoms, 36 k-points, with a search for the band edges over many further k-points): 24 s on 16 vCPUs (AMD EPYC).", "Together these used 14 vCPU-minutes.", "Of these, the runs added for a study of the band edges with spin–orbit coupling (methods run: r²SCAN+SOC) used 6.4 vCPU-minutes.", "A calculation may also rest on runs that weren't added for it."]}}